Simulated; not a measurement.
{"formula": "MoO3", "space_group": "P6_3", "property": "lattice thermal conductivity", "of": {"temperature_K": 300}, "method": {"name": "the phonons' Boltzmann equation with three-phonon, four-phonon and isotope scattering, and wave-like tunnelling between branches, on forces from r²SCAN", "program": "The DFT code, phono3py 4.13 and FourPhonon 1.3, with our own scripts for the force constants", "known_error": "In our test of r²SCAN near 300 K on 44 crystals that are bonded in three dimensions, it lay typically 13% above single crystals' measured values and 50% above polycrystals', and one in ten was off by a factor of 2."}, "notes": ["The conductivity is a mean over directions, for the perfect lattice as it is at 0 K, whether or not that survives to this temperature.", "The force constants were fitted to the forces in 170 randomly displaced supercells, with Born charges found by perturbation theory with r²SCAN.", "The strongest bonds set the cubic forces' share, which says little of a loosely held atom.", "The carriers' medians are weighted by the heat that each mode carries, and that of the free path needn't be the product of the other two. These medians follow whichever modes still carry the heat, so more scattering can raise them.", "Branches are counted from the lowest at each wavevector.", "The phonons' mesh has 1,331 wavevectors, and a listed mode's share of the heat is that of all its equivalent wavevectors together. The modes nearest Γ also stand for the longer waves that the mesh misses, so their shares, and those of the lowest frequencies, depend on the mesh.", "Tunnelling between branches is in the conductivity, and is left out of the shares of the heat and of the medians.", "Wavevectors q are in the reciprocal axes of the conventional cell.", "The remaining notes are on the crystal's structure and ground state.", "The gap in r²SCAN is typically 20 to 30% too narrow, by our tests."], "caution": "The crystal's structure or ground state is in some doubt; see the notes after the results.", "values": {"conductivity_W_per_m_K": 8.0, "conductivity_by_axis_W_per_m_K": {"a": 7.6, "b": 7.6, "c": 8.7}, "isotopically_pure_conductivity_W_per_m_K": 8.1, "conductivity_in_100_nm_grains_W_per_m_K": 5.1, "conductivity_by_axis_within_one_100_nm_grain_W_per_m_K": {"a": 4.6, "b": 4.6, "c": 6.2}, "frequency_below_which_heat_is_carried_in_100_nm_grains_cm-1": {"50%": 91, "90%": 248}, "percent_of_heat_by_the_lowest_three_branches_in_100_nm_grains": 76, "lattice_thermal_diffusivity_mm2_per_s": 3.3, "isochoric_heat_capacity_MJ_per_m3_K": 2.44, "heat_carriers": {"median_free_path_nm": 43, "median_speed_km_per_s": 3.2, "median_lifetime_ps": 10, "percent_of_heat_capacity_that_carries_half_the_heat": 0.97}, "frequency_below_which_heat_is_carried_cm-1": {"50%": 74, "90%": 170}, "percent_of_heat_by_frequency_cm-1": {"0 to 50": 32, "50 to 100": 39, "100 to 150": 16, "150 to 200": 5, "200 to 250": 2, "250 to 300": 2, "over 300": 4}, "percent_of_heat_by_branch": {"1": 23, "2": 32, "3": 30, "4": 3, "5": 4, "6": 1, "7 to 24": 8}, "modes_that_carry_the_most_heat": [{"branch": 2, "at": "q = (1/11, 0, 1/11)", "equivalent_wavevectors": 12, "frequency_cm-1": 37, "speed_km_per_s": 3.6, "lifetime_ps": 65, "percent_of_heat": 6.7}, {"branch": 3, "at": "q = (1/11, 0, 0)", "equivalent_wavevectors": 6, "frequency_cm-1": 39, "speed_km_per_s": 5.3, "lifetime_ps": 46, "percent_of_heat": 5.9}, {"branch": 2, "at": "q = (1/11, 0, 0)", "equivalent_wavevectors": 6, "frequency_cm-1": 31, "speed_km_per_s": 4.3, "lifetime_ps": 54, "percent_of_heat": 4.4}, {"branch": 1, "at": "q = (1/11, 0, 0)", "equivalent_wavevectors": 6, "frequency_cm-1": 23, "speed_km_per_s": 3.2, "lifetime_ps": 95, "percent_of_heat": 4.4}, {"branch": 3, "at": "q = (1/11, 0, 1/11)", "equivalent_wavevectors": 12, "frequency_cm-1": 58, "speed_km_per_s": 5.8, "lifetime_ps": 16, "percent_of_heat": 4.2}, {"branch": 3, "at": "q = (0, 0, 1/11)", "equivalent_wavevectors": 2, "frequency_cm-1": 43, "speed_km_per_s": 6.5, "lifetime_ps": 41, "percent_of_heat": 2.6}, {"branch": 1, "at": "q = (1/11, 0, 1/11)", "equivalent_wavevectors": 12, "frequency_cm-1": 30, "speed_km_per_s": 3.0, "lifetime_ps": 33, "percent_of_heat": 2.4}, {"branch": 3, "at": "q = (1/11, 0, 2/11)", "equivalent_wavevectors": 12, "frequency_cm-1": 90, "speed_km_per_s": 5.7, "lifetime_ps": 9.5, "percent_of_heat": 1.8}], "heat_capacity_weighted_anharmonic_linewidth_percent_of_frequency": 1.9, "cubic_forces_at_classical_thermal_displacements_percent_of_harmonic": 14, "four_phonon_percent_of_heat_carrying_phonons_scattering": 5, "tunnelling_percent_of_conductivity": 3}, "structure": {"cell": {"a": 4.937, "c": 4.629}, "sites": [["Mo", "2b", "1/3", "2/3", 0], ["O", "6c", 0.0007, 0.3733, 0.8224]], "relaxed_in": "r²SCAN", "starting_structure": "a calculated one from the Alexandria database"}, "ground_state": {"method": "r²SCAN", "program": "dft", "energy_above_hull_meV_per_atom": 52, "magnetic_order": "none"}, "notes_on_the_results": {"notes": ["The conductivity would be 6% higher without four-phonon scattering, and 1% lower in the relaxation-time approximation.", "Our own correction for the longest sound waves, which phono3py's mesh samples poorly, gives 13% of the conductivity.", "The grains' walls are taken to scatter every phonon. The conductivity in grains includes 0.25 W/(m K) of tunnelling, which was calculated again with the walls' scattering added to the modes' widths. The values by axis within one grain include tunnelling.", "Tunnelling isn't calculated again for the mean values without four-phonon scattering and with one isotope of each element, but is held at 0.25 W/(m K).", "By the fitted force constants, the lowest optical mode at Γ is 156 cm⁻¹, moving the atoms mostly perpendicular to c, with 52% of its kinetic energy on Mo and 48% on O; and the lowest mode of the waves that double the cell, at M, is 73 cm⁻¹, moving the atoms mostly perpendicular to c, with 66% of its kinetic energy on Mo and 34% on O. A mode can be low because its atoms are heavy, so these shares needn't show which atom is held most loosely.", "A separate calculation of its harmonic spectrum, by frozen waves, found no imaginary mode at its own wavevectors.", "The remaining notes are on the crystal's structure and ground state.", "The crystal lies 52 meV per atom above another structure of this formula, one from the Materials Project in space group P2_1/c.", "Another structure of this formula, a measured one (COD 9014987) in space group Pnma, lies 24 meV per atom below the crystal."]}, "run_times": {"this_property": ["Drawing of randomly displaced supercells: 1 s on 4 vCPUs (AMD EPYC).", "r²SCAN single point, 174 runs: from 7 s (24 atoms, 12 k-points) to 23 s (40 atoms, 12 k-points) on 4 vCPUs (AMD EPYC), summing to 37 min.", "r²SCAN DFPT permittivity and Born charges with their ground state (8 atoms, 6×6×6 k-mesh, further k-points of its own for the field's response): 8 s on 16 vCPUs (AMD EPYC).", "phono3py and FourPhonon, phonon Boltzmann transport with three-phonon scattering and randomly sampled four-phonon processes, after a fit of force constants to given forces (8 atoms, 1,331 three-phonon q-points): 3.9 min on 16 vCPUs (AMD EPYC).", "Together these used 3.5 vCPU-hours."]}}